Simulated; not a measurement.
{"formula": "RbAt2F", "space_group": "P4/mmm", "property": "electric field gradients and quadrupole couplings", "method": {"name": "r²SCAN+rVV10", "program": "dft", "known_error": "In our tests on 74 crystals, 83 quadrupole couplings of various elements lay typically 10% from the measured ones, and within 25% four times in five, though small ones can be far off."}, "notes": ["The gradients are for atoms at rest. Vzz is the tensor's principal value of largest size. A coupling is the size of eQVzz/h, for the isotope's tabulated quadrupole moment Q (Stone, IAEA, INDC(NDS)-0833, 2021).", "Spin–orbit coupling is left out, which can move the gradients at and beside At. In our tests it moved some heavy elements' by next to nothing, and Bi's in Bi₂Se₃ by over half.", "We haven't compared a gradient at At with measurement, so the known error doesn't cover it.", "The remaining notes are on the crystal's structure and ground state.", "Nearly all the compounds of At from which the hull is built are copies of like elements' compounds, so a missing competing phase is likelier than usual.", "Spin–orbit coupling, left out unless a result names it, is strong in At. In our r²SCAN tests it raised four astatides' formation energies by 0.2 eV per At atom, lowered KAtF₄'s by as much, and narrowed the astatides' gaps by up to 0.9 eV.", "The ground state's two gaps alone don't show whether spin–orbit coupling has inverted the bands.", "With spin–orbit coupling a gap in r²SCAN+rVV10 is usually too narrow, unless the bands are inverted, so it needn't be nearer the real one than the gap without."], "caution": "The crystal's structure or ground state is in some doubt; see the notes after the results.", "values": {"sites": {"Rb": {"Vzz_1e21_V_per_m2": 2.66, "asymmetry": 0.0, "Vzz_axis": "along c", "isotope": "87Rb", "quadrupole_coupling_size_MHz": 8.59, "highest_NQR_line_MHz": 4.29}, "At": {"Vzz_1e21_V_per_m2": 279, "asymmetry": 0.0}, "F": {"Vzz_1e21_V_per_m2": 6.64, "asymmetry": 0.0}}}, "structure": {"cell": {"a": 4.236, "c": 8.162}, "sites": [["Rb", "1a", 0, 0, 0], ["At", "2h", 0.5, 0.5, 0.3215], ["F", "1c", 0.5, 0.5, 0]], "relaxed_in": "r²SCAN+rVV10", "starting_structure": "a guess, made by putting other elements into another crystal's structure, with its cell estimated from like compounds, by learned potentials and a fit to DFT's volumes"}, "ground_state": {"method": "r²SCAN+rVV10", "program": "dft", "energy_above_hull_meV_per_atom": 85, "magnetic_order": "none"}, "notes_on_the_results": {"notes": ["The remaining notes are on the crystal's structure and ground state.", "In r²SCAN+rVV10, a gap as narrow as this crystal's is often half the real one, or less."]}, "run_times": {"this_property": ["r²SCAN+rVV10 single point with electric field gradients (4 atoms, 294 k-points): 5 s on 4 vCPUs (AMD EPYC)."]}}